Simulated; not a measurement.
{"formula": "LaMnPdSi2", "space_group": "I-4m2", "property": "orbital make-up of the electronic states", "method": {"name": "r²SCAN, with Löwdin's projections of the states", "program": "our DFT code", "known_error": "In our tests on 61 crystals, our DFT code and VASP agreed within 0.05 eV on a centre and 1 point on a share nine times in ten, but another choice of orbitals often changes a share by 10 to 60% of itself, and typically moves a centre by 0.1 eV, or by 0.3 for an early metal's d and 0.7 for a metal's p."}, "notes": ["Our DFT code projects the states on free atoms' orbitals, made orthogonal by Löwdin's method, and our own script averages over energy, so counts and shares are approximate.", "A shell's centre is the mean energy of the middle 80% of its filled states, over all its element's atoms, and its marks are the means around their 10% and 90% points. Its count includes its share of the bonds, so a formally empty shell has one too.", "Energies are from the Fermi level, and states are counted down to −12 eV, or −17 for La 5d and Si 3p. A shell may have gaps between its marks, so its centre is a mean and needn't be a level. Weight in a distant band can pull a mark far out, and the centre too.", "Densities of states are of both spins, and are converged to about 5%, except beside narrow peaks and in dips. Those at the Fermi level are averaged over about 0.1 eV, so beside a steep edge they take in its tail.", "The rest of the states lies in shells that aren't named, such as most elements' outer s, or in no orbital, as between the atoms. Most metals' empty p shells aren't projected on, so their neighbours' counts and shares take in part of that weight.", "The d shell of La is wide enough to take in part of the neighbours' states, so its weight in the filled states and at the Fermi level can be too high.", "The f shell of La is empty in the free atom, so its count is mixed in from other states, and its weight in the filled states and at the Fermi level depends much on the projection.", "The remaining notes are on the crystal's structure and ground state.", "r²SCAN can give a metal moments that are too large, or that the real one lacks, and can choose the wrong order."], "values": {"filled_shells": {"La 5d": {"electrons_per_atom": 2.3, "centre_eV": -2.69, "lower_mark_eV": -7.7, "upper_mark_eV": -0.5}, "La 4f": {"electrons_per_atom": 0.2, "centre_eV": -2.03, "lower_mark_eV": -5.4, "upper_mark_eV": -0.3}, "Mn 3d": {"electrons_per_atom": 5.5, "centre_eV": -3.18, "lower_mark_eV": -4.6, "upper_mark_eV": -1.2}, "Pd 4d": {"electrons_per_atom": 9.2, "centre_eV": -3.74, "lower_mark_eV": -5.1, "upper_mark_eV": -1.9}, "Si 3p": {"electrons_per_atom": 3.1, "centre_eV": -3.12, "lower_mark_eV": -6.2, "upper_mark_eV": -0.8}}, "states_at_the_fermi_level_per_eV_per_atom": 0.3, "mean_states_per_eV_per_atom_in_ranges_from_the_fermi_level": {"−1.5 to 0 eV": 0.55, "−0.3 to 0 eV": 0.31, "0 to 0.3 eV": 0.33, "0 to 1.5 eV": 0.52}, "shares_at_the_fermi_level_percent": {"Si 3p": 29, "La 5d": 22, "Mn 3d": 20, "Pd 4d": 13, "La 4f": 4, "the rest": 12}, "states_at_the_fermi_level_per_eV_per_atom_of_its_element": {"La 5d": 0.34, "La 4f": 0.065, "Mn 3d": 0.3, "Pd 4d": 0.19, "Si 3p": 0.22}}, "structure": {"cell": {"a": 4.226, "c": 10.333}, "sites": [["La", "2a", 0, 0, 0], ["Mn", "2c", 0, 0.5, 0.25], ["Pd", "2d", 0, 0.5, 0.75], ["Si", "4e", 0, 0, 0.382]], "relaxed_in": "r²SCAN", "starting_structure": "a calculated one from the Open Quantum Materials Database"}, "ground_state": {"method": "r²SCAN", "program": "our DFT code", "energy_above_hull_meV_per_atom": 0, "magnetic_order": "ferromagnetic"}, "notes_on_the_results": {"notes": ["Within 1.5 eV of the Fermi level the density of states, per eV and atom and averaged over about 0.1 eV, is highest (0.79) at −0.90 eV. Within 1.5 eV of the Fermi level it is lowest (0.30) at the Fermi level."]}, "run_times": {"this_property": ["Our DFT code, r²SCAN single point with density of states (5 atoms, 9×9×9 k-mesh, 17×17×17 k-mesh for the density of states, spin-polarised): 47 s on 16 vCPUs (AMD EPYC)."]}}